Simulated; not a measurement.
{"formula": "Pb4V2O4(Se2O5)(SeO3)4", "space_group": "Fdd2", "property": "relaxed structure and ground state", "method": {"name": "PBE+D3", "program": "dft", "in_general": "The crystal is relaxed with density functional theory in a plane-wave PAW code, using PBE+D3, with spin. That is PBE, a GGA functional, with the D3(BJ) correction for dispersion forces. DFT starts from a learned potential's guess (PET-MAD or PET-OMat) where that lies near the starting structure, and from the starting structure too where the guess goes far. A few collinear magnetic orders are tried wherever a moment survives, and the relaxation keeps the starting symmetry unless such an order lowers it. All this is at 0 K, for perfectly ordered crystals, without zero-point energy, spin–orbit coupling or a Hubbard U.", "caveats": ["Spin–orbit coupling, which is left out, may narrow this gap. In our tests on 186 insulators with lead, pooled over methods from PBE and r²SCAN to hybrids and G₀W₀, it took 0.3 eV off the gap in the median, and up to 1.4."]}, "caution": "Some of these results are doubtful; see the notes after them.", "structure": {"cell": {"a": 12.39, "b": 25.184, "c": 13.118}, "sites": [["Pb", "16b", 0.1043, 0.2117, 0], ["Pb", "16b", 0.1227, 0.1306, 0.7216], ["V", "16b", 0.1084, 0.1323, 0.2543], ["Se", "16b", 0.0976, 0.0593, 0.962], ["Se", "16b", 0.1066, 0.4505, 0.7211], ["Se", "16b", 0.1188, 0.0303, 0.5035], ["O", "8a", 0, 0, 0.44], ["O", "16b", 0.0179, 0.4273, 0.5341], ["O", "16b", 0.0263, 0.4061, 0.7908], ["O", "16b", 0.0466, 0.2115, 0.5585], ["O", "16b", 0.0493, 0.0545, 0.8395], ["O", "16b", 0.0581, 0.058, 0.6073], ["O", "16b", 0.0589, 0.1685, 0.1605], ["O", "16b", 0.0659, 0.2273, 0.8023], ["O", "16b", 0.0716, 0.155, 0.3949], ["O", "16b", 0.0744, 0.3311, 0.4573], ["O", "16b", 0.0871, 0.3697, 0.2039]], "relaxed_in": "PBE+D3", "starting_structure": "a measured one from the Crystallography Open Database", "before_relaxation": {"space_group": "Fdd2", "cell": {"a": 12.215, "b": 25.029, "c": 13.015}, "sites": [["Pb", "16b", 0.1076, 0.2117, 0], ["Pb", "16b", 0.1216, 0.1295, 0.722], ["V", "16b", 0.1074, 0.1321, 0.2568], ["Se", "16b", 0.0979, 0.0598, 0.9608], ["Se", "16b", 0.1096, 0.4501, 0.7256], ["Se", "16b", 0.118, 0.0287, 0.5089], ["O", "8a", 0, 0, 0.4459], ["O", "16b", 0.0154, 0.427, 0.5333], ["O", "16b", 0.0303, 0.4059, 0.7921], ["O", "16b", 0.0435, 0.2107, 0.5601], ["O", "16b", 0.0477, 0.0562, 0.8403], ["O", "16b", 0.0582, 0.0557, 0.6135], ["O", "16b", 0.0593, 0.1678, 0.1602], ["O", "16b", 0.0693, 0.2258, 0.8046], ["O", "16b", 0.0697, 0.1571, 0.3961], ["O", "16b", 0.0772, 0.3317, 0.4604], ["O", "16b", 0.0874, 0.3697, 0.2046]]}}, "values": {"volume_Å3_per_atom": 15.5, "density_g_per_cm3": 5.65, "formation_energy_eV_per_atom": -1.283, "band_gap_eV": 2.29, "least_direct_gap_eV": 2.3, "magnetic_order": "none"}, "measured": ["Measured at an unlisted temperature: a = 12.215 Å, b = 25.029 Å and c = 13.015 Å (Yeon et al., Inorganic Chemistry, 2011; COD 4327891). The relaxed volume is 2.9% larger. In the measured cell, the relaxed fractional coordinates put every atom within 0.09 Å of its measured place."], "notes_on_the_results": {"notes": ["Relaxed Pb₄V₂O₄(Se₂O₅)(SeO₃)₄: space group Fdd2, 66 atoms in the primitive cell, 15.50 Å³ per atom, 5.65 g/cm³", "Neighbours: Pb1 has 7 O at 2.44 to 2.88 Å [2 more O at 3.18 to 3.25 Å]. Pb2 has 6 O at 2.50 to 2.81 Å [2 more O at 3.10 Å]. V has 5 O (2 at 1.65 and 3 at 1.95 to 1.99 Å, the nearest two 110° apart). Se1, Se2 and Se3 have 3 O at 1.68 to 1.86 Å [SeO₃ trigonal pyramid]. O1 has 2 Se at 1.86 Å (127° apart). O2 has 1 Se at 1.75 Å and 1 V at 1.95 Å (Se–O–V 130°). O3 and O9 have 1 Se at 1.75 to 1.76 Å, 1 V at 1.98 to 1.99 Å (Se–O–V 127 to 131°) and 1 Pb at 2.76 to 2.81 Å. O4 has 1 Se at 1.68 Å and 1 Pb at 2.80 Å (Se–O–Pb 114°). O5 has 1 Se at 1.72 Å and 3 Pb (1 at 2.62, 1 at 2.72 and 1 at 2.88 Å). O6 has 1 Se at 1.70 Å and 1 Pb at 2.50 Å (Se–O–Pb 130°). O7 and O10 have 1 V at 1.65 Å and 1 Pb at 2.44 to 2.53 Å (V–O–Pb 134 to 144°). O8 and O11 have 1 Se at 1.69 to 1.73 Å and 2 Pb at 2.50 to 2.75 Å. The shortest Pb–V distance is 3.86 Å.", "DFT ends in this structure both from the starting structure and from a learned potential's guess.", "Formation energy: −1.283 eV per atom, from fcc Pb (space group Fm-3m), bcc V (space group Im-3m), trigonal Se (space group P3_121) and O₂ molecules.", "Magnetism: no moments survive from a start with parallel spins.", "Band gap (PBE+D3): 2.29 eV, indirect, from Γ to a point near k = (0.59, 0, 0). The least direct gap is 2.30 eV, at a point near k = (0.27, 0, 0). Spin–orbit coupling, which is left out, may narrow this gap. In our tests on 186 insulators with lead, pooled over methods from PBE and r²SCAN to hybrids and G₀W₀, it took 0.3 eV off the gap in the median, and up to 1.4. Here k is in the reciprocal axes of the conventional cell."], "on_the_method": {"caveats": ["D3's coefficients change steeply with this crystal's size, which may have given it a false cell, energy, modulus or magnetic order."]}}, "run_times": {"this_calculation": ["The learned potential PET-OMat, first guess at the structure, which DFT may not use (66 atoms): 19 s on 4 vCPUs (Intel Xeon).", "PBE+D3 single point, 2 runs (66 atoms, 9 k-points, spin-polarised): 34 to 35 s each on 16 vCPUs.", "PBE+D3 relaxation, 4 runs (66 atoms): from 29 s (9 k-points, 5 steps) to 52 s (9 k-points, 12 steps) on 16 vCPUs, summing to 2.7 min.", "PBE+D3 single point with band energies, 3 runs (66 atoms, 9 k-points): from 26 s (bands at 10 k-points) to 88 s (bands at 42 k-points) on 16 vCPUs, summing to 2.4 min.", "s-dftd3, D3 dispersion energies at several volumes (66 atoms): 1 s on 4 vCPUs (AMD EPYC).", "Together these used 1.7 vCPU-hours."]}}